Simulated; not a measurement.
{"formula": "TiMnCo2Ir2In2", "space_group": "P-4m2", "property": "magnetic ground state among collinear orders", "method": {"name": "r²SCAN", "program": "dft", "known_error": "On metals of V to Ni other than oxides and halides in our tests, it told rightly whether a magnet has a net moment or is an antiferromagnet in 82 of 96, made strong magnets' net moments 14% too large on average, and gave moments to 13 of 22 that have no magnetic order. Its competing phases and elements may have used any of our builds. Put on one zero, their energies agreed within 0.13 meV per atom in nine of ten, but about one magnetic run in fifty ended in another state."}, "notes": ["The moments are spins alone, and a site's is that within a sphere whose radius is about 0.4 of its atom's shortest bond.", "A label such as In2 counts that element's sites, in the structure's order.", "The values with spin–orbit coupling rest on a further run, with no atom moved and the spins started along c. All the others leave it out.", "The polarisation is averaged over about 0.1 eV.", "Moments that are too large can reverse the polarisation's sign, as they do in iron.", "r²SCAN puts the magnetic metals Cr, Fe and Co too low in energy beside many of their compounds, so one that has been made can seem unstable, most of all where that element is among its competing phases.", "In our tests r²SCAN made most magnetic metals' net moments too large, a few by over half. A weak moment can be several times too large, and even a large one may not be real."], "caution": "Some of these results are doubtful; see the notes after them.", "values": {"magnetic_order": "ferromagnetic", "kind_of_order_is_decided_in_this_method": true, "net_moment_μB_per_formula_unit": 5.54, "magnetisation_T": 0.54, "site_moments_μB": {"Ti": -0.42, "Mn": 3.66, "Co": 1.43, "Ir": 0.06, "In2": -0.06}, "spin_polarisation_at_fermi_level_percent": 10, "with_spin_orbit": {"sizes_of_spin_moments_μB": {"Ti": 0.41, "Mn": 3.66, "Co": 1.42}, "net_spin_moment_μB_per_formula_unit": 5.54}, "without_it_on_the_same_k_points": {"sizes_of_spin_moments_μB": {"Ti": 0.43, "Mn": 3.66, "Co": 1.42}, "net_spin_moment_μB_per_formula_unit": 5.5}, "list_of_orders": [{"order": "parallel spins", "energy_meV_per_magnetic_atom": 0}, {"order": "spins opposed in none of the Co–Mn pairs at 2.68 Å, all of the Co–Co pairs at 4.42 Å and all of the Co–Mn pairs at 5.20 Å", "energy_meV_per_magnetic_atom": 29}, {"order": "spins opposed in 1/4 of the Co–Mn pairs at 2.68 Å, half of the Co–Co pairs at 4.42 Å and 1/4 of the Co–Mn pairs at 5.20 Å", "energy_meV_per_magnetic_atom": 61}, {"order": "spins opposed in all of the Co–Mn pairs at 2.68 Å, all of the Co–Co pairs at 4.42 Å and none of the Co–Mn pairs at 5.20 Å", "energy_meV_per_magnetic_atom": 221}, {"order": "Co opposed to Mn (spins opposed in all of the Co–Mn pairs at 2.68 Å, none of the Co–Co pairs at 4.42 Å and all of the Co–Mn pairs at 5.20 Å)", "energy_meV_per_magnetic_atom": 241}]}, "structure": {"cell": {"a": 4.348, "c": 6.287}, "sites": [["Ti", "1a", 0, 0, 0], ["Mn", "1c", 0.5, 0.5, 0.5], ["Co", "2g", 0, 0.5, 0.2521], ["Ir", "2g", 0, 0.5, 0.7523], ["In", "1b", 0.5, 0.5, 0], ["In", "1d", 0, 0, 0.5]], "relaxed_in": "r²SCAN", "starting_structure": "a calculated one from the Open Quantum Materials Database"}, "ground_state": {"method": "r²SCAN", "program": "dft", "energy_above_hull_meV_per_atom": 76}, "notes_on_the_results": {"notes": ["By their coarse meshes of k-points, the list's energies can be several meV off.", "The opposed moments on Ti are too small to count in the order's name, and over 0.5 μB they would make it ferrimagnetic.", "This is the lowest state found from ten collinear starts. The list's distances and energies, per Mn or Co atom, are from rougher runs with fewer k-points, on the structure relaxed from parallel spins. With the two compared states relaxed and with the full k-points, the best other state lies 24 meV per Mn or Co atom higher. The list leaves out further states, from +81 up."]}}